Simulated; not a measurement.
{"formula": "TbHo2TmN4", "space_group": "P2/m", "property": "band gap", "method": {"name": "HSE06, without phonons or spin–orbit coupling", "program": "our DFT code", "known_error": "In our tests on six semiconductors with 4f electrons in the core, HSE06's gap was narrower than the measured one, mostly an edge of absorption, by 0.35 eV on average and by up to 0.6."}, "notes": ["Real 4f levels can lie within the gap, and absorb light below it.", "The remaining notes are on the crystal's structure and ground state.", "Tb, Ho and Tm are calculated as trivalent, with their 4f electrons held in the core, so those moments and levels are left out. Their PAW files are pslibrary's, regenerated with an added f projector that was set by agreement with VASP.", "Tm's empty 4f level may really lie below the conduction band, and narrow the gap."], "values": {"band_gap_eV": 0.89, "gap_type": "direct", "valence_top_at": "Γ", "conduction_bottom_at": "Γ", "least_direct_gap_eV": 0.89}, "structure": {"cell": {"a": 5.945, "b": 3.432, "c": 5.945, "beta": 109.47}, "sites": [["Tb", "1a", 0, 0, 0], ["Ho", "1e", 0.5, 0.5, 0], ["Ho", "1g", 0.5, 0, 0.5], ["Tm", "1f", 0, 0.5, 0.5], ["N", "2m", 0.2491, 0, 0.7469], ["N", "2n", 0.2512, 0.5, 0.2532]], "relaxed_in": "r²SCAN", "starting_structure": "a calculated one from the Alexandria database"}, "ground_state": {"method": "r²SCAN", "program": "our DFT code", "energy_above_hull_meV_per_atom": 7, "band_gap_eV": 0.4, "magnetic_order_without_4f_moments": "none"}, "run_times": {"this_property": ["Our DFT code, HSE06 single point with band energies (8 atoms, 128 k-points, bands at 2 k-points): 71 s on 16 vCPUs (AMD EPYC)."]}}